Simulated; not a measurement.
{"material": "amorphous Al₃₇Sr₃₀B₂₇Si₆ oxide", "family": "silicate glasses and oxynitrides", "design": {"base": "Al", "second": "Sr", "second_percent": 30, "third": "B", "third_percent": 27, "fourth": "Si", "fourth_percent": 6, "nitrogen": 0}, "nominal_atomic_percent": {"Al": 15.55, "B": 11.34, "O": 57.98, "Si": 2.52, "Sr": 12.61}, "method": "One cell of this glass, which learned potentials quenched from the melt and DFT then relaxed. One cell's values scatter about the glass's. Springs kept the hot anions from pairing. So fast a quench leaves more disorder than a real glass has, and the composition may really crystallise or unmix. VASP then calculated the cells in r²SCAN+rVV10 at one k-point, without spin. A cell counts as relaxed if no force is over 0.15 eV/Å. A learned potential proposes how the ions follow a strain or a field, and directions in which it slides are pinned. That can leave one cell's modulus a fifth too high. The moduli are Voigt's averages, an upper bound. Neighbours are counted within 1.32 times the cation's usual distance to its three nearest anions, and their means are over the cations. The mean bond length averages each kind of bond's median. The formation energy is from the elements' crystals and molecules, whose runs had their own cutoff and k-meshes, with no correction. The electrons' responses are plain r²SCAN's. The spectrum is of independent electrons on a finer mesh, with the empty bands raised by HSE06's shift. Tauc's line is fitted where α is 30,000 to 200,000 per cm, and no gap is given where it ends well below the cells' lowest transitions. The index is at 633 nm, from ε∞ in a finite field, with that spectrum's dispersion.", "check_against_measurements": {"summary": "Against measurements on dense films and bulk glasses of oxides and oxynitrides, this method's mean error, and its root-mean-square error in a change, were: density 1% low and 5% (45 cases); Young's modulus 18% low and 21% (29 cases); index 1% high and 3% (34 cases); dielectric constant κ 3% low and 37% (76 cases); Tauc gap 13% low and 23% (31 cases, and 1 with no value). Over amorphous materials of all sorts, they were 1% high and 2% for 50 bond lengths, and 1% high and 13% for 53 coordination numbers. No formation energy or thermal conductivity was compared.", "properties": {"density": {"bar": "met", "least_change_taken_as_resolved": "12%"}, "Young's modulus": {"bar": "missed, with an error in a change of 21% (23% among films), against a bar of 11% and 64% for predicting no change", "least_change_taken_as_resolved": "26%"}, "refractive index": {"bar": "missed, with an error in a change of 4.1% among films, against a bar of 3.5% and 19% for predicting no change", "least_change_taken_as_resolved": "7%"}, "dielectric constant κ": {"bar": "missed, with an error in a change of 37% (45% among films), against a bar of 15% and 90% for predicting no change", "least_change_taken_as_resolved": "57%"}, "Tauc gap": {"bar": "missed, with an error in a change of 23%, against a bar of 9% and 39% for predicting no change", "least_change_taken_as_resolved": "26%"}, "mean bond length": {"bar": "missed, with an error in a change of 2.7% among films, against a bar of 2% and 22% for predicting no change", "least_change_taken_as_resolved": "4%"}, "mean coordination number": {"bar": "missed, with an error in a change of 13% (15% among films), against a bar of 10% and 69% for predicting no change", "least_change_taken_as_resolved": "17%"}}}, "atoms_in_the_cell": {"Al": 16, "B": 12, "O": 59, "Si": 2, "Sr": 13}, "density_g_per_cm3": 3.243, "youngs_modulus_gpa": 68.297, "mean_coordination": 4.744, "mean_bond_length_angstrom": 2.069, "formation_energy_ev_per_atom": -3.086, "static_dielectric_constant": 8.249, "refractive_index": 1.62, "tauc_gap_ev": 5.935, "bulk_modulus_gpa": 56.742, "shear_modulus_gpa": 26.28, "electronic_dielectric_constant": 2.584, "hse06_gap_between_levels_at_gamma_ev": 5.331, "failures": [], "structure_from_the_learned_potential": {"cubic_cell_side_angstrom": 11.174, "positions_angstrom": {"Al": [[7.204, 9.058, 2.336], [0.737, 7.078, 10.493], [7.753, 4.839, 10.164], [10.966, 0.855, 7.731], [0.623, 9.255, 8.446], [9.443, 8.665, 4.458], [3.705, 8.656, 4.503], [8.713, 3.098, 7.446], [4.934, 10.73, 6.433], [2.552, 0.264, 8.432], [3.197, 4.787, 6.955], [10.356, 8.935, 1.55], [0.414, 3.846, 8.539], [4.725, 11.067, 3.265], [1.63, 7.214, 6.139], [0.493, 4.415, 5.821]], "B": [[0.828, 4.543, 10.791], [5.47, 5.031, 8.677], [10.77, 1.007, 3.161], [7.59, 4.794, 5.128], [10.302, 2.02, 5.315], [7.062, 0.484, 7.752], [5.101, 7.284, 2.536], [1.055, 2.009, 10.12], [9.399, 6.016, 4.086], [6.683, 7.08, 9.136], [2.914, 4.049, 4.275], [9.506, 9.591, 7.092]], "O": [[7.856, 4.02, 6.203], [0.351, 1.746, 0.196], [10.99, 10.434, 0.764], [3.344, 9.99, 3.405], [0.062, 5.275, 9.875], [1.495, 3.51, 10.091], [10.288, 4.134, 7.386], [0.295, 6.124, 6.025], [8.265, 3.588, 9.069], [5.896, 6.281, 8.197], [7.819, 9.113, 4.015], [5.921, 4.645, 9.912], [10.771, 3.179, 4.885], [8.566, 4.862, 4.08], [1.017, 4.789, 0.896], [9.915, 1.732, 6.623], [4.214, 6.423, 2.0], [10.334, 6.053, 3.156], [7.02, 0.277, 9.062], [0.065, 2.077, 8.981], [0.219, 7.687, 0.871], [6.203, 8.267, 9.428], [8.173, 4.358, 0.6], [2.996, 6.492, 6.965], [4.091, 1.19, 2.256], [6.438, 5.425, 4.948], [10.1, 0.986, 4.418], [10.283, 10.388, 8.083], [1.658, 4.554, 4.339], [9.814, 9.812, 5.784], [2.184, 1.221, 9.893], [4.372, 9.106, 6.085], [6.671, 10.677, 6.808], [6.199, 10.51, 2.493], [2.092, 9.872, 9.159], [7.88, 6.515, 9.557], [10.678, 9.018, 3.295], [1.339, 0.444, 7.132], [9.082, 7.003, 5.006], [4.551, 4.306, 7.986], [8.992, 0.722, 10.883], [1.025, 8.645, 6.897], [4.105, 0.36, 7.706], [5.004, 7.757, 3.833], [2.427, 6.778, 10.26], [5.07, 0.444, 4.913], [6.002, 2.699, 3.518], [10.99, 8.009, 9.335], [8.655, 8.686, 7.544], [8.615, 9.046, 1.274], [3.466, 3.62, 3.077], [7.466, 1.69, 7.167], [9.887, 1.305, 2.124], [1.631, 4.005, 7.247], [6.308, 7.573, 1.912], [3.651, 4.015, 5.43], [0.872, 0.748, 3.057], [5.186, 3.301, 1.11], [2.167, 7.88, 4.611]], "Si": [[4.726, 2.669, 2.52], [10.282, 0.711, 0.591]], "Sr": [[3.768, 8.096, 8.671], [5.602, 2.826, 5.959], [8.294, 9.556, 9.964], [9.777, 6.529, 7.74], [6.972, 2.025, 10.699], [1.461, 6.58, 2.697], [6.553, 7.732, 5.81], [10.139, 3.932, 2.046], [1.109, 10.266, 4.917], [3.647, 4.94, 0.157], [7.568, 0.336, 4.534], [2.193, 0.06, 1.102], [6.61, 5.016, 2.354]]}}, "structure_relaxed_by_dft": {"cubic_cell_side_angstrom": 11.141, "positions_angstrom": {"Al": [[7.186, 9.024, 2.321], [0.725, 7.057, 10.457], [7.77, 4.836, 10.155], [10.915, 0.854, 7.717], [0.618, 9.239, 8.434], [9.412, 8.645, 4.448], [3.683, 8.624, 4.487], [8.684, 3.083, 7.427], [4.914, 10.7, 6.402], [2.552, 0.285, 8.397], [3.19, 4.767, 6.941], [10.336, 8.905, 1.547], [0.405, 3.838, 8.511], [4.714, 11.03, 3.233], [1.613, 7.199, 6.125], [0.476, 4.398, 5.803]], "B": [[0.82, 4.537, 10.762], [5.478, 5.024, 8.652], [10.747, 0.989, 3.139], [7.566, 4.773, 5.113], [10.265, 2.007, 5.294], [7.016, 0.462, 7.758], [5.074, 7.256, 2.522], [1.062, 2.013, 10.095], [9.373, 6.008, 4.074], [6.677, 7.064, 9.119], [2.907, 4.036, 4.258], [9.46, 9.565, 7.083]], "O": [[7.82, 3.974, 6.174], [0.358, 1.751, 0.204], [10.958, 10.396, 0.742], [3.334, 9.95, 3.375], [0.049, 5.272, 9.842], [1.493, 3.515, 10.055], [10.259, 4.119, 7.342], [0.286, 6.107, 6.005], [8.268, 3.589, 9.053], [5.912, 6.265, 8.153], [7.787, 9.083, 4.001], [5.935, 4.653, 9.893], [10.724, 3.169, 4.853], [8.552, 4.843, 4.068], [1.006, 4.775, 0.904], [9.868, 1.721, 6.6], [4.181, 6.405, 1.975], [10.303, 6.066, 3.137], [6.932, 0.225, 9.064], [0.056, 2.078, 8.959], [0.236, 7.666, 0.874], [6.168, 8.233, 9.438], [8.175, 4.346, 0.624], [2.978, 6.473, 6.952], [4.079, 1.187, 2.234], [6.421, 5.42, 4.932], [10.089, 0.96, 4.404], [10.243, 10.357, 8.077], [1.646, 4.535, 4.322], [9.773, 9.786, 5.776], [2.195, 1.232, 9.863], [4.331, 9.081, 6.075], [6.646, 10.638, 6.78], [6.186, 10.473, 2.463], [2.094, 9.859, 9.128], [7.883, 6.508, 9.54], [10.644, 9.022, 3.289], [1.324, 0.455, 7.111], [9.049, 6.987, 5.009], [4.542, 4.297, 7.979], [8.968, 0.727, 10.822], [1.007, 8.626, 6.885], [4.095, 0.408, 7.652], [4.98, 7.717, 3.828], [2.414, 6.751, 10.207], [5.062, 0.434, 4.879], [6.0, 2.683, 3.509], [10.942, 7.997, 9.314], [8.6, 8.66, 7.531], [8.597, 8.999, 1.269], [3.461, 3.609, 3.06], [7.436, 1.679, 7.202], [9.846, 1.283, 2.113], [1.626, 3.983, 7.221], [6.29, 7.54, 1.907], [3.651, 4.01, 5.414], [0.887, 0.744, 3.029], [5.187, 3.303, 1.098], [2.142, 7.861, 4.597]], "Si": [[4.721, 2.661, 2.503], [10.254, 0.712, 0.577]], "Sr": [[3.767, 8.083, 8.653], [5.574, 2.795, 5.953], [8.269, 9.519, 9.947], [9.743, 6.517, 7.708], [6.952, 2.026, 10.659], [1.482, 6.547, 2.681], [6.535, 7.71, 5.807], [10.125, 3.91, 2.081], [1.103, 10.25, 4.907], [3.648, 4.916, 0.129], [7.565, 0.331, 4.52], [2.199, 0.03, 1.086], [6.603, 5.002, 2.344]]}}, "run_times": ["melt and quench on the learned potential PET-MAD-S 1.6 (with VASP's single points, to correct its pressure), 6 runs (98 to 102 atoms): 8,747 to 10,978 s each on 4 vCPUs (AMD EPYC).", "r²SCAN+rVV10 relaxation in VASP, 6 runs (98 to 102 atoms): 200 to 1,417 s each on 16 vCPUs (AMD EPYC, Intel Xeon).", "r²SCAN response to a field in VASP, 4 runs (98 to 102 atoms): 1,292 to 2,056 s each on 16 vCPUs (AMD EPYC, Intel Xeon).", "r²SCAN+rVV10 force constants in VASP, 4 runs (98 to 102 atoms): 477 to 745 s each on 16 vCPUs (AMD EPYC, Intel Xeon).", "r²SCAN+rVV10 elastic constants in VASP, 6 runs (98 to 102 atoms): 741 to 1,561 s each on 16 vCPUs (AMD EPYC).", "HSE06 levels in VASP, 4 runs (98 to 102 atoms): 181 to 203 s each on 16 vCPUs (AMD EPYC).", "r²SCAN optical spectrum in VASP, 4 runs (98 to 102 atoms): 531 to 898 s each on 16 vCPUs (AMD EPYC)."]}